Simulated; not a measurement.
{"formula": "Ag2BiInS4", "space_group": "Pmn2_1", "property": "spin–orbit splittings at the band edges", "method": {"name": "r²SCAN with spin–orbit coupling", "program": "dft", "known_error": "In our tests on 11 semiconductors with no atom heavier than tellurium, r²SCAN's split-off energies were typically 5% under the measured ones (in Carrier and Wei, arXiv:cond-mat/0403409), while its gaps are usually too narrow, and its spin splittings have had only one test against measurement (Sakano et al., arXiv:1205.3005)."}, "notes": ["The bands, and so the gap, were made self-consistent with spin–orbit coupling, with no atom moved.", "Coordinates of k are in the reciprocal axes of the conventional cell.", "The remaining notes are on the crystal's structure and ground state.", "r²SCAN+rVV10 puts Cu's and Ag's filled d levels too high, so such a compound's gap is typically 0.6 to 1.1 eV too narrow, and can close.", "With spin–orbit coupling a gap in r²SCAN+rVV10 is usually too narrow, so it needn't be nearer the real one than the gap without."], "structure": {"cell": {"a": 9.318, "b": 6.651, "c": 6.427}, "sites": [["Ag", "4b", 0.2557, 0.1907, 0], ["Bi", "2a", 0, 0.2741, 0.4865], ["In", "2a", 0, 0.6592, 1.0076], ["S", "2a", 0, 0.3036, 0.8916], ["S", "2a", 0, 0.6571, 0.3984], ["S", "4b", 0.2211, 0.8192, 0.8943]], "relaxed_in": "r²SCAN+rVV10", "starting_structure": "a calculated one from the Alexandria database"}, "values": {"r²SCAN_gap_without_the_coupling_eV": 1.3, "r²SCAN_gap_with_the_coupling_eV": 1.11, "valence_top_at": "zone-boundary point k = (0, 0.5, 0)", "conduction_bottom_at": "near k = (0, 0.46, 0.4)", "valence_spin_splitting_meV": 0, "valence_spin_splitting_coefficient_α_eV_Å": 0.06, "conduction_spin_splitting_meV": 32}, "ground_state": {"method": "r²SCAN+rVV10", "program": "dft", "energy_above_hull_meV_per_atom": 76, "magnetic_order": "none"}, "notes_on_the_results": {"notes": ["Without the coupling, neither edge is a threefold level that lies clear of the other bands, so no split-off energy is given.", "Spins at the valence edge: the band's two branches lie within 1 meV of each other. Near the zone-boundary point k = (0, 0.5, 0) they part by 2αk, with a linear coefficient α of 0.06 eV Å along [0 1 0] and next to nothing across it. The spins keep mostly to one axis, along [1 0 0]. Their component along it makes up 93% of their squared length, with each direction of k weighted by its splitting squared. Rashba's pattern makes up 25% of the spins' squared length, with the same weights.", "Spins at the conduction edge: the band's two branches lie 32 meV apart. The edge lies 0.109 Å⁻¹ from the zone-boundary point k = (0, 0.5, 0.5), where time reversal makes them meet, and 92 meV lower than the band there. That is more than the splitting, so the edge has been moved by something else, and no linear coefficient describes it."]}, "run_times": {"this_property": ["r²SCAN single point, 2 runs (16 atoms): 13 s (24 k-points) and 29 s (96 k-points) on 4 vCPUs (AMD EPYC).", "r²SCAN single point with band energies (16 atoms, 24 k-points, bands at 66 k-points): 20 s on 16 vCPUs (AMD EPYC).", "r²SCAN single point with band energies, 2 runs (16 atoms, 24 k-points, bands at 27 k-points): 28 to 31 s each on 4 vCPUs (AMD EPYC).", "r²SCAN+SOC single point with band energies (16 atoms, 24 k-points, with a search for the band edges over many further k-points): 99 s on 16 vCPUs (AMD EPYC).", "Together these used 38 vCPU-minutes."]}}